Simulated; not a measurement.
{"formula": "BaPd2Si2", "space_group": "Cmcm", "property": "surface energy and work function", "of": {"face": "(0 0 1)", "termination": "half a plane of Ba, with Si at 2.10 Å beneath it as cut"}, "method": {"name": "r²SCAN on a slab", "program": "dft", "known_error": "In our r²SCAN tests, work functions were 0.2 eV too low on average and up to 0.7 (37 faces of 16 crystals), and five elements' mean surface energies within 21% of measurement; compounds' are untested."}, "notes": ["The surface stress is rough: in our test on one face of a metal, it went from 0.8 to 1.9 N/m with the mesh and the thickness.", "The cut leaves half of one plane on each side, and a face that ends in a whole plane can have very different values.", "The slab is bare and stoichiometric. A learned potential (PET-OMat) chose its cut and starting positions, from which r²SCAN relaxed it. A reconstruction may have been missed, and no other thickness was tried."], "caution": "Some of these results are doubtful; see the notes after them.", "structure": {"cell": {"a": 6.993, "b": 5.623, "c": 11.488}, "sites": [["Ba", "4c", 0, 0.2072, 0.25], ["Pd", "8e", 0.2028, 0, 0], ["Si", "8f", 0, 0.3163, 0.5676]], "relaxed_in": "r²SCAN", "starting_structure": "a calculated one, made by putting other elements into a structure from the Materials Project or the Crystallography Open Database and relaxing it with the learned potential PET-OMat", "slab": {"atoms": 20, "thickness_A": 11.5, "surface_cell": {"a": 5.62, "b": 6.99, "gamma": 90.0}}}, "values": {"surface_energy_J_per_m2": 0.77, "work_function_eV": 1.22, "tensile_surface_stress_averaged_over_directions_N_per_m": -0.1, "outer_atoms_move_out_from_slab_middle_A": {"Ba": -0.38}}, "ground_state": {"method": "r²SCAN", "program": "dft", "energy_above_hull_meV_per_atom": 22, "magnetic_order": "none"}, "notes_on_the_results": {"notes": ["A work function as low as this is doubtful, and the real one is probably higher.", "The cut breaks 10.2 Ba–Pd (3.41 Å) and 10.2 Ba–Si (3.40 to 3.61 Å) bonds per nm², besides 15.3 Ba–Si (3.70 to 4.08 Å) contacts, for the two new faces together.", "The remaining notes are on the crystal's structure and ground state.", "The crystal lies 22 meV per atom above another structure of this formula, one built by analogy with a form of BaPt₂Si₂, in space group C2/c."]}, "run_times": {"this_property": ["The learned potential PET-OMat, first guess at the structure, which DFT may not use (10 atoms): 9 s on 4 vCPUs (AMD EPYC).", "The learned potential PET-OMat, screening and relaxations of candidate slabs, 3 runs (at most 112 atoms): from 43 s (1 face) to 4.9 min (13 faces) on 16 vCPUs (Intel Xeon), summing to 6.5 min.", "r²SCAN relaxation in a fixed cell, 3 runs (cell with vacuum): from 28 s (20 atoms, 42 k-points, 5 steps) to 2.4 min (30 atoms, 27 k-points, 6 steps) on 16 vCPUs, summing to 3.5 min.", "r²SCAN single point, 6 runs: from 22 s (20 atoms, 80 k-points, cell with vacuum) to 1.8 min (10 atoms, 1,040 k-points) on 16 vCPUs, summing to 6.3 min.", "Together these used 4.3 vCPU-hours.", "These runs were for 3 cuts of its faces together."]}}